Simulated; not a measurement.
{"formula": "Pa3P4", "space_group": "I-43d", "property": "electric field gradients and quadrupole couplings", "method": {"name": "r²SCAN", "program": "dft", "known_error": "In our tests on 74 crystals, 83 quadrupole couplings of various elements lay typically 10% from the measured ones, and within 25% four times in five, though small ones can be far off."}, "notes": ["The gradients are for atoms at rest. Vzz is the tensor's principal value of largest size.", "Spin–orbit coupling is left out, which can move the gradients at and beside Pa. In our tests it moved some heavy elements' by next to nothing, and Bi's in Bi₂Se₃ by over half.", "The remaining notes are on the crystal's structure and ground state.", "Few compounds of Pa have been made, so a missing competing phase is likelier than usual.", "DFT can miss strong correlation in the 5f bands of protactinium, so the real states at the Fermi level may be quite different."], "structure": {"cell": {"a": 8.293}, "sites": [["Pa", "12a", 0.375, 0, 0.25], ["P", "16c", 0.0788, 0.0788, 0.0788]], "relaxed_in": "r²SCAN", "starting_structure": "a measured one from the Crystallography Open Database"}, "values": {"sites": {"Pa": {"Vzz_1e21_V_per_m2": null}, "P": {"Vzz_1e21_V_per_m2": -0.63, "asymmetry": 0.0, "Vzz_axis": "along ⟨111⟩"}}}, "ground_state": {"method": "r²SCAN", "program": "dft", "energy_above_hull_meV_per_atom": 0, "magnetic_order": "none"}, "notes_on_the_results": {"notes": ["In 10²¹ V/m², Vzz comes out as −1.28 (asymmetry 0.00) at Pa. That isn't given as a value, since the f shell may be partly filled, and this calculation can't be relied on for which of its orbitals are filled.", "Among the atoms of P, Vzz lies along 4 different directions.", "By Löwdin's projections, P's p orbital along the axis of Vzz holds 1.17 electrons, and the two across it 1.16 each on average. These counts move charge from anions to cations, so they compare only between sites with like neighbours, and to about 0.03 electron. In our tests an imbalance of under 0.2 electron followed the gradient poorly."]}, "run_times": {"this_property": ["r²SCAN single point with electric field gradients, 2 runs (14 atoms): 76 s (7×7×7 k-mesh) and 2.0 min (9×9×9 k-mesh) on 4 vCPUs (Intel Xeon).", "r²SCAN single point (14 atoms, 7×7×7 k-mesh): 42 s on 4 vCPUs (AMD EPYC).", "Together these used 16 vCPU-minutes."]}}